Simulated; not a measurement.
{"formula": "Fe2CoGa", "space_group": "F-43m", "property": "magnetic moments under pressure", "method": {"name": "r²SCAN, from cells of slightly less and more volume with the shape and atoms relaxed, at 0 K", "program": "dft", "known_error": "In our tests of r²SCAN on three strongly magnetic metals, the net moment's fall with pressure was within 12% of the measured one in two of them, but three times too small in YFe₂, and in 29 crystals whose d ln m/d ln V was 1 or more, another meta-GGA found no magnetic order in half, and typically differed by a factor of two in the rest."}, "notes": ["The remaining notes are on the crystal's structure and ground state.", "r²SCAN puts the magnetic metals Cr, Fe and Co too low in energy beside many of their compounds, so one that has been made can seem unstable, most of all where that element is among its competing phases.", "r²SCAN can give a metal moments that are too large, or that the real one lacks, and can choose the wrong order."], "values": {"log_moment_slope_with_log_volume": 0.8, "hydrostatic_bulk_modulus_GPa": 171}, "structure": {"cell": {"a": 5.728}, "sites": [["Fe", "4a", 0, 0, 0], ["Fe", "4c", 0.25, 0.25, 0.25], ["Co", "4b", 0.5, 0.5, 0.5], ["Ga", "4d", 0.75, 0.75, 0.75]], "relaxed_in": "r²SCAN", "starting_structure": "a calculated one from the Materials Project"}, "ground_state": {"method": "r²SCAN", "program": "dft", "energy_above_hull_meV_per_atom": 69, "magnetic_order": "ferromagnetic"}, "notes_on_the_results": {"notes": ["With 2% less and more volume (steps of 0.02 in ln V), and the shape and atoms relaxed, in the same magnetic order, the pressure changes by +3.58 and −3.27 GPa, which is a bulk modulus of 171 GPa.", "The integral of the spin density's size, which is 1.84 μB per atom, changes by −1.64% when squeezed and by +1.55% when stretched, so d ln m/d ln V is 0.80. The net moment changes by −0.102 and +0.096 μB per formula unit."]}, "run_times": {"this_property": ["r²SCAN relaxation in a fixed cell, 3 runs (4 atoms, 16×16×16 k-mesh, spin-polarised, 1 step): 8 to 10 s each on 16 vCPUs (AMD EPYC), summing to 27 s."]}}